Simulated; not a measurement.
{"formula": "Sr6MgIn5", "space_group": "Immm", "property": "magnetic moments under pressure", "method": {"name": "r²SCAN, from cells of slightly less and more volume with the shape and atoms relaxed, at 0 K", "program": "dft", "known_error": "In our tests of r²SCAN on three strongly magnetic metals, the net moment's fall with pressure was within 12% of the measured one in two of them, but three times too small in YFe₂, and in 29 crystals whose d ln m/d ln V was 1 or more, another meta-GGA found no magnetic order in half, and typically differed by a factor of two in the rest."}, "caution": "The crystal's structure or ground state is in some doubt; see the notes after the results.", "structure": {"cell": {"a": 5.741, "b": 8.199, "c": 17.214}, "sites": [["Sr", "4g", 0, 0.2564, 0], ["Sr", "8l", 0, 0.2472, 0.3306], ["Mg", "2b", 0, 0.5, 0.5], ["In", "2c", 0.5, 0.5, 0], ["In", "4i", 0, 0, 0.1603], ["In", "4j", 0.5, 0, 0.334]], "relaxed_in": "r²SCAN", "starting_structure": "a calculated one from the Alexandria database"}, "values": {"log_moment_slope_with_log_volume": null, "hydrostatic_bulk_modulus_GPa": 28.8}, "ground_state": {"method": "r²SCAN", "program": "dft", "energy_above_hull_meV_per_atom": 26, "magnetic_order": "ferrimagnetic", "kind_of_order_is_decided_in_this_method": false}, "notes_on_the_results": {"notes": ["With 2% less and more volume (steps of 0.02 in ln V), and the shape and atoms relaxed, in the same magnetic order, the pressure changes by +0.60 and −0.55 GPa, which is a bulk modulus of 28.8 GPa. Each 1% of volume changes a by 0.34%, b by 0.32% and c by 0.34%.", "The moments are too weak for a slope, at 0.047 μB per atom. From the squeezed cell to the stretched one, the integral of the spin density's size is 0.000, 0.047 and 0.082 μB per atom.", "The remaining notes are on the crystal's structure and ground state.", "DFT often gives a metal weak moments that the real one lacks, so this one's may not be real."]}, "run_times": {"this_property": ["r²SCAN relaxation in a fixed cell, 8 runs (12 atoms, 240 k-points, spin-polarised): from 50 s to 3.0 min (both of those: 3 steps) on 16 vCPUs, summing to 12 min."]}}